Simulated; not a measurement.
{"formula": "C3H3InO6", "space_group": "P6_3", "property": "band gap", "method": {"name": "HSE06, without phonons or spin–orbit coupling, but for the values that name the coupling", "program": "dft"}, "values": {"band_gap_eV": 6.8, "gap_type": "direct", "valence_top_at": "Γ", "conduction_bottom_at": "Γ", "least_direct_gap_eV": 6.8, "band_gap_with_spin_orbit_eV": 6.8}, "structure": {"cell": {"a": 12.521, "c": 6.734}, "sites": [["In", "6c", 0.0199, 0.3458, 0], ["H", "6c", -0.0148, 0.1419, 0.6744], ["H", "6c", 0.2039, 0.6971, 0.788], ["H", "6c", 0.2197, 0.5382, 0.268], ["C", "6c", 0.0802, 0.2182, 0.6601], ["C", "6c", 0.1251, 0.6066, 0.8239], ["C", "6c", 0.2243, 0.7639, 0.2827], ["O", "6c", 0.0196, 0.5775, 0.7601], ["O", "6c", 0.0477, 0.8485, 0.5531], ["O", "6c", 0.1124, 0.3187, 0.7478], ["O", "6c", 0.1469, 0.5374, 0.9313], ["O", "6c", 0.1555, 0.6815, 0.4043], ["O", "6c", 0.1736, 0.3647, 0.1812]], "relaxed_in": "r²SCAN+rVV10", "starting_structure": "a measured one from the Crystallography Open Database"}, "ground_state": {"method": "r²SCAN+rVV10", "program": "dft", "energy_above_hull_meV_per_atom": 130, "band_gap_eV": 5.47, "magnetic_order": "none"}, "notes_on_the_results": {"notes": ["Spin–orbit coupling doesn't change the gap in r²SCAN on this structure, and so is taken not to change HSE06's."], "on_the_method": {"known_error": "In our tests on 19 crystals other than halides to which it gave over 6 eV, HSE06 missed the measured gap, mostly an edge of absorption, by 0.65 eV on average, and was usually too narrow."}}, "run_times": {"this_property": ["HSE06 single point with band energies (78 atoms, 12 k-points, bands at 4 k-points): 2.3 min on 32 vCPUs (Intel Xeon).", "r²SCAN single point, 2 runs (78 atoms): 17 s (16 k-points) and 25 s (54 k-points) on 16 vCPUs.", "r²SCAN single point with band energies, 2 runs (78 atoms, 16 k-points): 13 s (bands at 3 k-points) and 29 s (bands at 28 k-points) on 16 vCPUs (AMD EPYC).", "r²SCAN+SOC single point with band energies (78 atoms, 16 k-points, with a search for the band edges over many further k-points): 6.1 min on 16 vCPUs (Intel Xeon).", "Together these used 3.2 vCPU-hours.", "Of these, the runs added for a study of the band edges with spin–orbit coupling (methods run: r²SCAN, r²SCAN+SOC) used 2.0 vCPU-hours.", "A calculation may also rest on runs that weren't added for it."]}}